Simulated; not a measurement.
{"formula": "Sc6IrZn5", "space_group": "Cmmm", "property": "electric field gradients and quadrupole couplings", "method": {"name": "r²SCAN", "program": "dft", "known_error": "These runs use's own PAW data, which differ from the ground state's."}, "notes": ["The gradients are for atoms at rest. Vzz is the tensor's principal value of largest size. A coupling is the size of eQVzz/h, for the isotope's tabulated quadrupole moment Q (Stone, IAEA, INDC(NDS)-0833, 2021). A site's number counts its element's sites in the structure's order.", "Spin–orbit coupling is left out, which can move the gradients at and beside Ir. In our tests it moved some heavy elements' by next to nothing, and Bi's in Bi₂Se₃ by over half."], "caution": "Some of these results are doubtful; see the notes after them.", "values": {"sites": {"Sc1": {"Vzz_1e21_V_per_m2": 1.65, "asymmetry": 0.83, "isotope": "45Sc", "quadrupole_coupling_size_MHz": 8.79, "highest_NQR_line_MHz": 1.74}, "Sc2": {"Vzz_1e21_V_per_m2": -1.44, "asymmetry": 0.27, "isotope": "45Sc", "quadrupole_coupling_size_MHz": 7.66, "highest_NQR_line_MHz": 1.63}, "Ir": {"Vzz_1e21_V_per_m2": 1.94, "asymmetry": 0.84, "Vzz_axis": "along b", "isotope": "191Ir", "quadrupole_coupling_size_MHz": 38.2, "highest_NQR_line_MHz": 21.2}, "Zn1": {"Vzz_1e21_V_per_m2": 1.2, "asymmetry": 0.9, "isotope": "67Zn", "quadrupole_coupling_size_MHz": 3.55, "highest_NQR_line_MHz": 0.954}, "Zn2": {"Vzz_1e21_V_per_m2": -0.83, "asymmetry": 0.11, "isotope": "67Zn", "quadrupole_coupling_size_MHz": 2.46, "highest_NQR_line_MHz": 0.737}, "Zn3": {"Vzz_1e21_V_per_m2": null}}}, "structure": {"cell": {"a": 4.657, "b": 13.949, "c": 6.676}, "sites": [["Sc", "4k", 0, 0, 0.242], ["Sc", "8n", 0, 0.3373, 0.2459], ["Ir", "2b", 0.5, 0, 0], ["Zn", "2c", 0.5, 0, 0.5], ["Zn", "4i", 0, 0.1693, 0], ["Zn", "4j", 0, 0.1678, 0.5]], "relaxed_in": "r²SCAN", "starting_structure": "a calculated one from the Alexandria database"}, "ground_state": {"method": "r²SCAN", "program": "dft", "energy_above_hull_meV_per_atom": 0, "magnetic_order": "none"}, "notes_on_the_results": {"notes": ["In 10²¹ V/m², Vzz comes out as −0.24 (asymmetry 0.95) at Zn3. That isn't given as a value, since it changes much with the k-points.", "By Löwdin's projections in the DFT code, Ir's d orbitals hold 8.15 electrons, and dxy + dx²−y² − (dxz + dyz)/2 − dz² is +0.02, with z along the axis of Vzz. These counts move charge from anions to cations, so they compare only between sites with like neighbours, and to about 0.03 electron. A positive imbalance makes Vzz more positive, but uneven p orbitals, which aren't counted, often outweigh it.", "The gradient at Ir is less sure than the known error says.", "At Sc1, Sc2, Zn1 and Zn2, a coarser mesh of k-points may change the gradient by up to a quarter, or by 0.04 × 10²¹ V/m² where it is small.", "Where the asymmetry is near 1, Vzz's sign and axis say little."]}, "run_times": {"this_property": ["r²SCAN single point with electric field gradients (12 atoms, 900 k-points): 63 s on 4 vCPUs (Intel Xeon).", "r²SCAN single point with electric field gradients on a coarser k-mesh as a check (12 atoms, 432 k-points): 81 s on 4 vCPUs (Intel Xeon).", "r²SCAN single point (12 atoms, 432 k-points): 19 s on 16 vCPUs (AMD EPYC).", "Together these used 15 vCPU-minutes."]}}